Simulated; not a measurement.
{"formula": "HfVGaN", "space_group": "P-3m1", "property": "Bader charges", "method": {"name": "r²SCAN, with Bader's analysis of the density", "program": "our DFT code", "known_error": "In our tests on over 100 crystals, our DFT code's and VASP's mean charges of an element differed by 0.01 e in the median, and by about 0.3 e at most, in perchlorates, where our DFT code's match a calculation with all the electrons."}, "notes": ["Sites are numbered by element in the order of the structure's list, and are given only where an element's atoms differ by 0.05 e or more.", "A Bader charge is not an oxidation state: in a salt it's usually smaller, and in an alloy it also counts how the atoms share the space.", "Our own script averages the atoms' charges, and gives any maximum of the density on a bond between two like atoms of a non-metal or metalloid to those atoms.", "Electrons between the atoms, as in an electride, count as an atom's unless the density has a maximum there.", "The values leave out spin–orbit coupling."], "caution": "The crystal's structure or ground state is in some doubt; see the notes after the results.", "structure": {"cell": {"a": 3.115, "c": 13.092}, "sites": [["Hf", "2d", "1/3", "2/3", 0.0992], ["V", "2d", "1/3", "2/3", 0.4268], ["Ga", "2d", "1/3", "2/3", 0.7291], ["N", "1a", 0, 0, 0], ["N", "1b", 0, 0, 0.5]], "relaxed_in": "r²SCAN", "starting_structure": "a calculated one from the Open Quantum Materials Database"}, "values": {"mean_charges_e": {"Hf": 1.5, "V": 1.24, "Ga": -0.88, "N": -1.86}, "charges_of_unlike_sites_e": {"N1": -1.96, "N2": -1.75}, "mean_basin_volumes_Å3": {"Hf": 13.6, "V": 9.9, "Ga": 20.5, "N": 10.9}}, "ground_state": {"method": "r²SCAN", "program": "our DFT code", "energy_above_hull_meV_per_atom": 114, "magnetic_order": "antiferromagnetic"}, "notes_on_the_results": {"notes": ["The remaining notes are on the crystal's structure and ground state.", "Only some starts reach its moments, and DFT often gives such a metal moments that the real one lacks, so this one's may not be real."]}, "run_times": {"this_property": ["Our DFT code, r²SCAN single point with Bader charges, 2 runs (16 atoms, 512 k-points, spin-polarised): 23 to 57 s each on 16 vCPUs."]}}